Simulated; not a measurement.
{"formula": "ScCu", "space_group": "Pnma", "property": "orbital make-up of the electronic states", "method": {"name": "r²SCAN, with Löwdin's projections of the states", "program": "our DFT code", "known_error": "In our tests on 61 crystals, our DFT code and VASP agreed within 0.05 eV on a centre and 1 point on a share nine times in ten, but another choice of orbitals often changes a share by 10 to 60% of itself, and typically moves a centre by 0.1 eV, or by 0.3 for an early metal's d and 0.7 for a metal's p."}, "notes": ["Our DFT code projects the states on free atoms' orbitals, made orthogonal by Löwdin's method, and our own script averages over energy, so counts and shares are approximate.", "A shell's centre is the mean energy of the middle 80% of its filled states, over all its element's atoms, and its marks are the means around their 10% and 90% points. Its count includes its share of the bonds, so a formally empty shell has one too.", "Energies are from the Fermi level, and states are counted down to −12 eV, or −17 for Sc 3d. A shell may have gaps between its marks, so its centre is a mean and needn't be a level. Weight in a distant band can pull a mark far out, and the centre too.", "Densities of states are of both spins, and are converged to about 5%, except beside narrow peaks and in dips. Those at the Fermi level are averaged over about 0.1 eV, so beside a steep edge they take in its tail.", "The rest of the states lies in shells that aren't named, such as most elements' outer s, or in no orbital, as between the atoms. Most metals' empty p shells aren't projected on, so their neighbours' counts and shares take in part of that weight.", "The d shell of Sc is wide enough to take in part of the neighbours' states, so its weight in the filled states and at the Fermi level can be too high."], "structure": {"cell": {"a": 6.532, "b": 4.316, "c": 5.002}, "sites": [["Sc", "4c", 0.1863, 0.25, 0.1525], ["Cu", "4c", 0.0293, 0.25, 0.6413]], "relaxed_in": "r²SCAN", "starting_structure": "a calculated one from the Alexandria database"}, "values": {"filled_shells": {"Sc 3d": {"electrons_per_atom": 1.9, "centre_eV": -1.75, "lower_mark_eV": -4.2, "upper_mark_eV": -0.2}, "Cu 3d": {"electrons_per_atom": 9.7, "centre_eV": -3.52, "lower_mark_eV": -4.1, "upper_mark_eV": -2.9}}, "states_at_the_fermi_level_per_eV_per_atom": 0.76, "mean_states_per_eV_per_atom_in_ranges_from_the_fermi_level": {"−1.5 to 0 eV": 0.58, "−0.3 to 0 eV": 0.75, "0 to 0.3 eV": 0.59, "0 to 1.5 eV": 1.04}, "shares_at_the_fermi_level_percent": {"Sc 3d": 63, "Cu 3d": 5, "the rest": 32}, "states_at_the_fermi_level_per_eV_per_atom_of_its_element": {"Sc 3d": 0.95, "Cu 3d": 0.075}}, "ground_state": {"method": "r²SCAN", "program": "our DFT code", "energy_above_hull_meV_per_atom": 26, "magnetic_order": "none"}, "notes_on_the_results": {"notes": ["Within 1.5 eV of the Fermi level the density of states, per eV and atom and averaged over about 0.1 eV, is highest (1.42) at +1.35 eV. Within 1.5 eV of the Fermi level it is lowest (0.37) at the lower end of that range.", "The remaining notes are on the crystal's structure and ground state.", "The crystal lies 26 meV per atom above another structure of this formula, a measured one (COD 1523972) in space group Pm-3m."]}, "run_times": {"this_property": ["Our DFT code, r²SCAN single point with density of states (8 atoms, 336 k-points, 1,950-point k-mesh for the density of states): 14 s on 16 vCPUs (AMD EPYC)."]}}